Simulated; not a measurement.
{"fragment": "CH3CH", "formula": "C2H4", "face": "Ir(100)", "about": "Part of a network of reactions for the thermal atomic layer deposition of Ir on itself. The slab was cut from the crystal at rev-vdW-DF2's lattice (a = 3.859 Å), and is 7.7 Å thick, with its lowest 60% of atoms held. In rev-vdW-DF2 its surface energy is 22% above that of the lowest face that was tried, (111). In rev-vdW-DF2's tests of this slab with Cl, CO and an adatom, a finer k-mesh than the energies' moved an energy of adsorption by up to 0.009 eV (0.5%), a wider cell (where the site was the same) by 0.02 eV (0.9%), and more held layers by 0.06 eV (3.3%), where the percentages are of those energies' mean size. This face is as it was cut. A real clean Ir(100) takes on a denser, nearly hexagonal top layer, which many adsorbates undo, and which wasn't calculated.", "method": "Plane-wave PAW DFT. rev-vdW-DF2 made the structures and vibrations, from starts that learned potentials proposed, and r²SCAN+rVV10, optB88-vdW and RPBE are single points on those structures. optB88-vdW is close kin to rev-vdW-DF2, so their agreement shows little, and RPBE has no dispersion, so it binds large fragments too weakly. A star marks what is adsorbed. Each fragment is alone in its cell on a clean face, where a film that grows is crowded and rough. Energies are electronic, with no zero-point energy unless they say so. The slab is Ir80, with its lowest 48 atoms held, in a cell of 1.19 nm² by 25 Å, with a dipole correction. Its k-mesh is 2×2 shifted for structures and 3×3 shifted for energies, which are extrapolated from a Gaussian smearing of 0.2 eV. Each energy had a search for lower electronic states. rev-vdW-DF2's also tested for a magnet, and the other methods have spin only where it found one. Free molecules and solids were relaxed in rev-vdW-DF2 too, in cells and meshes of their own, and each method has one cutoff for them and the slab. Atoms count as bonded within 1.22 times the sum of their covalent radii plus 0.1 Å, and hollows of different stacking aren't told apart. Wavenumbers are with the slab held still, so by the reduced mass the stretch of a bond to one of its atoms is too low, by up to about half where that atom is much the lighter.", "search": "The learned potential PET-MAD relaxed 40 starts, which were made by docking it at random sites. It then tried 16 changes to the lowest. Another learned potential relaxed 96 more starts. DFT relaxed 2 of the proposed structures.", "known_errors": ["Against 9 binding energies of H, O and small molecules on Ru, Rh and Ir, derived from measurements, the mean absolute error was 0.33 eV (29% of the mean size) in rev-vdW-DF2, 0.49 (43%) in r²SCAN+rVV10, 0.33 (29%) in optB88-vdW and 0.29 (25%) in RPBE. In rev-vdW-DF2, all of them were too strong. RPBE's error is mostly that of NH₃ and two alkanes, which it binds too weakly or not at all. In rev-vdW-DF2, 7 differences between them of over 0.2 eV (0.61 on average) were 25% off, and 100% had the right sign. So rev-vdW-DF2 missed our pass mark (0.2 eV and 25%, with differences under 50% off and 85% right in sign). Trends between faces are barely tested. No measured case had a halogen, a precursor or a large ligand, or was on Mo or a compound.", "A random 75 early fragments were searched again, about three times as hard and from another seed. In rev-vdW-DF2 that found a state over 0.1 eV lower (3% of a mean formation energy) in 6 of them, by at most 0.8 eV. The larger ones among them had had about 50 to 65 starts on PET-MAD, where later ones have 112."], "first_starts_that_became_something_else_on_PET-MAD": {"CH2CH* + H*": 1, "C2H2* + 2 H*": 1}, "formation_energy_eV": {"reaction": "2 CH4(g) → CH3CH* + 2 H2(g)", "rev-vdW-DF2": 0.77, "r²SCAN+rVV10": 0.79, "optB88-vdW": 0.79, "RPBE": 1.55, "range": "0.78 eV, 80% of their mean size (0.02 eV without RPBE)", "signs": "agree"}, "in_rev-vdW-DF2": {"bonded": "C to 2 Ir", "bonds_to_the_slab_Å": {"C1–Ir(s)": [2.1, 2.1]}, "own_bonds_Å": {"C1–H2": 1.1, "C1–C3": 1.5, "C3–H4": 1.1, "C3–H5": 1.1, "C3–H6": 1.1}, "bader_charge_e": -0.13, "bader_charges_e": {"C1": -0.25, "H2": 0.04, "C3": 0.02, "H4": 0.01, "H5": 0.03, "H6": 0.03}, "work_function_eV": {"clean": 5.81, "with_it": 5.42}, "d_band_centre_of_the_bonded_atoms_when_clean_eV": -2.02, "largest_move_of_a_slab_atom_Å": 0.08, "wavenumbers_cm-1": "92 131 190 283 339 492 768 917 946 1033 1208 1330 1385 1397 2866 2923 2943 2961", "structure_Å": "C1 0.00 0.00 1.69; H2 0.00 -1.01 2.13; C3 0.00 1.06 2.75; H4 0.00 2.09 2.34; H5 -0.89 0.95 3.39; H6 0.89 0.95 3.40; Ir(s) -1.34 0.07 0.07; Ir(s) 1.34 0.07 0.07"}, "run_times": ["a search for a fragment's poses with the learned potential PET-MAD (86 atoms): 149 s on 16 vCPUs (Intel Xeon).", "relaxations with a learned potential, and not DFT (86 atoms): 16 s on one shared H100.", "rev-vdW-DF2 relaxation of a slab, 3 runs (80 to 86 atoms): 58 to 142 s each on 16 vCPUs (AMD EPYC, Intel Xeon).", "rev-vdW-DF2 single point on a slab, with a search for lower electronic states, 3 runs (80 to 86 atoms): 29 to 641 s each on 16 vCPUs (AMD EPYC).", "r²SCAN+rVV10 single point on a slab, with a search for lower electronic states, 2 runs (80 to 86 atoms): 193 to 314 s each on 16 vCPUs (AMD EPYC).", "optB88-vdW single point on a slab, with a search for lower electronic states, 2 runs (80 to 86 atoms): 49 to 213 s each on 16 vCPUs (AMD EPYC, Intel Xeon).", "RPBE single point on a slab, with a search for lower electronic states, 2 runs (80 to 86 atoms): 56 to 97 s each on 16 vCPUs (AMD EPYC).", "rev-vdW-DF2 force constants of an adsorbate by finite differences in the DFT code (86 atoms): 620 s on 16 vCPUs (AMD EPYC)."]}